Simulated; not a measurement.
{"formula": "Al2SiO5", "space_group": "Pnma", "property": "band gap under pressure", "method": {"name": "r²SCAN, from cells of slightly less and more volume with the shape and atoms relaxed, at 0 K", "program": "dft", "known_error": "In our tests of r²SCAN on nine mostly stiff crystals without moments, the gap's dE/d ln V was on average 1.0 eV from the measured one and its dE/dP 7 meV per GPa, though a soft crystal's error per GPa can be many times that."}, "notes": ["The remaining notes are on the crystal's structure and ground state.", "The gap in r²SCAN is typically 20 to 30% too narrow, by our tests."], "caution": "Some of these results are doubtful; see the notes after them.", "structure": {"cell": {"a": 7.68, "b": 5.766, "c": 7.5}, "sites": [["Al", "4a", 0, 0, 0], ["Al", "4c", 0.1548, 0.25, 0.3574], ["Si", "4c", 0.3403, 0.25, 0.8464], ["O", "4c", 0.0018, 0.25, 0.5231], ["O", "4c", 0.0665, 0.25, 0.143], ["O", "4c", 0.4091, 0.25, 0.6399], ["O", "8d", 0.2227, 0.0142, 0.8743]], "relaxed_in": "r²SCAN", "starting_structure": "a measured one from the Crystallography Open Database"}, "values": {"gap_slope_with_pressure_meV_per_GPa": 42.0, "gap_slope_with_log_volume_eV": -7.11, "least_direct_gap_slope_with_log_volume_eV": null, "hydrostatic_bulk_modulus_GPa": 169}, "measured": ["The measured bulk modulus is 164 GPa, at room temperature, by high-pressure x-ray diffraction, on a single crystal (Burt et al., American Mineralogist, 2006).", "Crystals usually soften as they warm, so a modulus that is measured at room temperature tends to lie below the true one at 0 K.", "Measured: bulk modulus 170.8 GPa (sillimanite, single crystal, 298 K, adiabatic).", "Measured: bulk modulus 171.37 GPa (sillimanite, single crystal, 298 K, adiabatic, Hill average from single-crystal elastic constants, Brillouin scattering).", "Measured: bulk modulus 171 GPa (single crystal, single-crystal X-ray diffraction to 5.29 GPa)."], "ground_state": {"method": "r²SCAN", "program": "dft", "energy_above_hull_meV_per_atom": 0, "band_gap_eV": 5.96, "magnetic_order": "none"}, "notes_on_the_results": {"notes": ["With 2% less and more volume (steps of 0.02 in ln V), and the shape and atoms relaxed, the pressure changes by +3.52 and −3.24 GPa, which is a bulk modulus of 169 GPa. Each 1% of volume changes a by 0.49%, b by 0.19% and c by 0.32%.", "The r²SCAN gap changes by +141 meV when squeezed and by −143 meV when stretched, so dE/d ln V is −7.11 eV and dE/dP is 42.0 meV per GPa.", "The least direct gap changes by +147 meV when squeezed and by −169 meV when stretched. Those make no single slope. The squeezed side alone gives a dE/d ln V of −7.33 eV and the stretched side −8.44, and neither counts as a result."]}, "run_times": {"this_property": ["r²SCAN relaxation in a fixed cell, 6 runs (32 atoms, 120 k-points): from 17 s (3 steps) to 71 s (7 steps) on 16 vCPUs, summing to 3.8 min.", "r²SCAN single point with band energies, 3 runs (32 atoms, 36 k-points, bands at 49 k-points): 7 to 17 s each on 16 vCPUs (AMD EPYC), summing to 40 s.", "Together these used 71 vCPU-minutes."]}}